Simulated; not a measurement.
{"series": "A surface atom takes a neighbour's end group (the surface: Si(100)-(2×1), with one X on each dimer atom; the site: 1; the atom's end groups: X₃; the atom's bonds to the solid: 1; the earlier steps: 2 × X₂; the atom's replaced neighbours: 1 Ge; the group that moves: X)", "what_changes": "the halogen X", "about": "These values are gathered from the members' own records, and the series may have further members that aren't given here. A pair of members is compared in the methods that have both. The methods disagree on it if two put it in opposite orders, each by more than any stated margin, and it's otherwise too close to tell if one is within that margin. Signs are counted likewise. A percentage is null where the mean size is within the margin. Agreement between methods doesn't show that they're right.", "quantities": [{"quantity": "the reaction energy, in eV", "methods_and_checks": [{"for": ["F"], "about": "Plane-wave PAW DFT on slabs in the DFT code, with no zero-point terms. A learned potential proposed the structures, r²SCAN+rVV10 converged them, and any other method is a single point on those. Against seven measured activation energies of eliminations from silanes, halodisilanes and germanes in the gas, r²SCAN+rVV10 with zero-point terms was off by 0.18 eV on average (8%), and missed our mark on the changes between like reactions (0.28 eV off, or about 100% of their mean size). On those molecules ωB97M-V (7%) and CCSD(T) (5%) met our marks. Taking SiF₂, SiCl₂, GeCl₂ or GeBr₂ out of a whole dimer on a perfect (100) terrace needed about twice the energy that their measured desorption temperatures imply (2.1 eV or 93% more, for an assumed prefactor of 10¹⁴ per second), which missed our mark, so a real face probably loses them by another route. RPBE has no dispersion term, so can put a state that dispersion binds, as it does a large adsorbed molecule, far too high. The methods' agreement is therefore also counted without it. A value “on a cluster” is a hybrid's on the slab, corrected to the named method on a cluster that is cut from it, and so isn't independent of that hybrid's."}, {"for": ["Cl"], "about": "Plane-wave PAW DFT on slabs in the DFT code, with no zero-point terms. A learned potential proposed the structures, r²SCAN+rVV10 converged them, and any other method is a single point on those. Against seven measured activation energies of eliminations from silanes, halodisilanes and germanes in the gas, r²SCAN+rVV10 with zero-point terms was off by 0.18 eV on average (8%), and missed our mark on the changes between like reactions (0.28 eV off, or about 100% of their mean size). On those molecules ωB97M-V (7%) and CCSD(T) (5%) met our marks. Taking SiF₂, SiCl₂, GeCl₂ or GeBr₂ out of a whole dimer on a perfect (100) terrace needed about twice the energy that their measured desorption temperatures imply (2.1 eV or 93% more, for an assumed prefactor of 10¹⁴ per second), which missed our mark, so a real face probably loses them by another route. RPBE has no dispersion term, so can put a state that dispersion binds, as it does a large adsorbed molecule, far too high. The methods' agreement is therefore also counted without it."}], "members": [{"member": "F", "note": "Earlier steps left its group in a pit, and the value includes the relief of any strain there.", "r²SCAN+rVV10": 0.11, "HSE06-D3(BJ)": -0.01, "rev-vdW-DF2": -0.2, "RPBE": -1.22, "ωB97M-V on a cluster": 0.23}, {"member": "Cl", "note": "Its own record lists a doubt. Earlier steps left its group in a pit, and the value includes the relief of any strain there. Its layer is crowded, and the value includes that strain or its relief. It's to the lowest product found, which is at another bond or site than the path. The path's own is -0.83 eV in r²SCAN+rVV10.", "r²SCAN+rVV10": -1.42, "HSE06-D3(BJ)": -1.12, "rev-vdW-DF2": -1.46, "RPBE": -3.79}], "agreement": {"margin": 0.03, "all methods but RPBE and ωB97M-V on a cluster": {"on_each_member's_sign": {"agree": 1, "disagree": 1}, "on_each_pair's_order": {"agree": 1, "disagree": 0}}, "all methods": {"on_each_member's_sign": {"agree": 1, "disagree": 1}, "on_each_pair's_order": {"agree": 1, "disagree": 0}}, "HSE06-D3(BJ) against r²SCAN+rVV10": {"on_each_member's_sign": {"agree": 1, "disagree": 0, "too_close_to_tell": 1}, "on_each_pair's_order": {"agree": 1, "disagree": 0}, "mean_difference": 0.09, "mean_absolute_difference_as_percent_of_the_mean_size": 27.5, "mean_absolute_difference_in_changes_between_members_as_percent_of_their_mean_size": 27.5}, "rev-vdW-DF2 against r²SCAN+rVV10": {"on_each_member's_sign": {"agree": 1, "disagree": 1}, "on_each_pair's_order": {"agree": 1, "disagree": 0}, "mean_difference": -0.175, "mean_absolute_difference_as_percent_of_the_mean_size": 22.9, "mean_absolute_difference_in_changes_between_members_as_percent_of_their_mean_size": 17.6}, "RPBE against r²SCAN+rVV10": {"on_each_member's_sign": {"agree": 1, "disagree": 1}, "on_each_pair's_order": {"agree": 1, "disagree": 0}, "mean_difference": -1.85, "mean_absolute_difference_as_percent_of_the_mean_size": 241.8, "mean_absolute_difference_in_changes_between_members_as_percent_of_their_mean_size": 68.0}}}]}